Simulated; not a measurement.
{"formula": "CuNiF4", "space_group": "Pc", "property": "orbital make-up of the electronic states", "method": {"name": "r²SCAN+U (U = 3 eV on Cu and 2.4 eV on Ni), with Löwdin's projections of the states", "program": "our DFT code", "known_error": "In our tests on eleven compounds of Cr to Ni, VASP's U, which acts on other orbitals than our DFT code's, gave the d states 1 to 9 points more of the valence edge, in one made the lowest empty state another band's, and moved the d states' centre up by up to 0.4 eV and the anion's p down by up to 0.6 in the five where those were compared, while another choice of orbitals often changes a share by 10 to 60% of itself."}, "notes": ["Our DFT code projects the states on free atoms' orbitals, made orthogonal by Löwdin's method, and our own script averages over energy, so counts and shares are approximate.", "A shell's centre is the mean energy of the middle 80% of its filled states, over all its element's atoms, and its marks are the means around their 10% and 90% points. Its count includes its share of the bonds, so a formally empty shell has one too.", "What a shell has below the lowest energy that is counted, as in the 2s bands of N, O and F, is left out, so its count can be short.", "Energies are from the valence-band top, and states are counted down to −12 eV. A shell may have gaps between its marks, so its centre is a mean and needn't be a level. Weight in a distant band can pull a mark far out, and the centre too.", "The U lowers the filled states of the shell that it acts on and raises the empty ones, so these figures depend on its size.", "The shares of the highest filled and the lowest empty state are means over any states that are degenerate with them. Those within 0.3 eV can differ, since a flatter band nearby can outweigh that state.", "The rest of the states lies in shells that aren't named, such as most elements' outer s, or in no orbital, as between the atoms. Most metals' empty p shells aren't projected on, so their neighbours' counts and shares take in part of that weight.", "The remaining notes are on the crystal's structure and ground state.", "In our tests on five chlorides and bromides, the gap in r²SCAN with a U was up to 1.5 eV too narrow. We have tested no fluoride, whose gap may be several eV too narrow.", "r²SCAN+U can choose the wrong magnetic order, or give one to a crystal that really has none.", "Where Cu is beyond divalent, the gap and the moments can be false: r²SCAN with a U gave both to LaCuO₃, whose films are paramagnetic metals (Wang et al., arXiv:2504.07369, 2025).", "With a U, an order of the d orbitals can distort a crystal far more than it really does."], "caution": "The crystal's structure or ground state is in some doubt; see the notes after the results.", "values": {"filled_shells": {"Cu 3d": {"electrons_per_atom": 9.1, "centre_eV": -2.93, "lower_mark_eV": -5.5, "upper_mark_eV": -0.9}, "Ni 3d": {"electrons_per_atom": 8.1, "centre_eV": -1.8, "lower_mark_eV": -5.0, "upper_mark_eV": -0.4}, "F 2p": {"electrons_per_atom": 5.7, "centre_eV": -3.34, "lower_mark_eV": -5.4, "upper_mark_eV": -1.1}}, "shares_within_0.3_eV_of_the_valence_band_top_percent": {"F 2p": 40, "Cu 3d": 38, "Ni 3d": 20, "the rest": 2}, "shares_within_0.3_eV_of_the_conduction_band_bottom_percent": {"Cu 3d": 79, "F 2p": 17, "Ni 3d": 1, "the rest": 4}, "shares_of_the_highest_filled_state_percent": {"F 2p": 44, "Cu 3d": 37, "Ni 3d": 18, "the rest": 1}, "shares_of_the_lowest_empty_state_percent": {"Cu 3d": 80, "F 2p": 15, "Ni 3d": 1, "the rest": 5}}, "structure": {"cell": {"a": 5.149, "b": 4.557, "c": 5.684, "beta": 93.23}, "sites": [["Cu", "2a", 0, 0.2504, 0], ["Ni", "2a", 0.4966, 0.2475, 0.7056], ["F", "2a", 0.1726, 0.0078, 0.712], ["F", "2a", 0.3313, 0.4812, 0.9618], ["F", "2a", 0.6667, 0.0101, 0.973], ["F", "2a", 0.8268, 0.4779, 0.7596]], "relaxed_in": "r²SCAN+U (U = 3 eV on Cu and 2.4 eV on Ni)", "starting_structure": "a calculated one from the Alexandria database"}, "ground_state": {"method": "r²SCAN+U", "program": "our DFT code", "energy_above_hull_meV_per_atom": 17, "magnetic_order": "antiferromagnetic"}, "notes_on_the_results": {"notes": ["The remaining notes are on the crystal's structure and ground state.", "The crystal's relaxation began in space group Pnc2 with 12 atoms in the primitive cell, and didn't keep that symmetry.", "Another structure of this formula, one built by analogy with a form of LiCoF₄, in space group P2_1/c, lies 16 meV per atom below the crystal.", "The electrons with a U may settle in several states, and this is the lowest that a search found in this cell."]}, "run_times": {"this_property": ["Our DFT code, r²SCAN+U single point with density of states (12 atoms, 150 k-points, 1,320-point k-mesh for the density of states, spin-polarised): 2.2 min on 16 vCPUs (AMD EPYC)."]}}